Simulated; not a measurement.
{"material": "amorphous SiO₂/largely crystalline HfO₂ with an oxide layer of 50% Be and 50% Sn", "family": "dipole layers between amorphous silica and largely crystalline hafnia", "design": {"dopant": "Sn", "codopant": "Be", "share": 50}, "added_cations_1e14_per_cm2": {"Be": 3.63, "Sn": 3.63}, "method": "Learned potentials made this structure. NEP89 quenched the two films, and PET-MAD relaxed them, and then, with every mass set to 25 u, melted the middle of the stack at 5000 K, held it at 3200 K for 4.5 ps, cooled it to 1400 K in 9 ps and then to 100 K, and relaxed it. r²SCAN at 500 eV (PAW, Γ point, dipole correction) then relaxed it for up to 12 steps, towards 0.12 eV/Å. Atoms tagged 0 stayed where the potentials put them, and those tagged 2 moved as one body. The undoped stacks' and crystalline oxides' values were calculated beforehand in the DFT code, with the same PAW files. A threshold shift is the vacuum step of a blank, which is the same stack with a layer of HfO₂, less this stack's.", "check_against_measurements": "This method missed its check: for six elements, differences between mean shifts were 0.32 V off, where 0.25 was allowed and predicting no change gives 0.44. That supports a large change's direction, and not its size. The other quantities are unchecked. No measured shift was compared for Be. No measured shift was compared for Sn.", "limits": "There is no silicon channel, gate metal or fixed charge, and the layer was put at the interface by hand. The potentials have no explicit long-range electrostatics. PET-MAD's energies favour large dipoles more than r²SCAN's do, so it probably exaggerates differences between layers. The slab's free faces can set its gap. The melt's height is fixed by an assumed volume for each oxide, which the added thickness mostly repeats.", "note": "This is one small glass. Its step scatters from glass to glass by 0.6 to 1.2 V, depending on the layer, so only the mean of many is a prediction. A state's shares are as the DFT code divides it among the atoms, and another division would give other shares.", "zero_of_the_shifts": "The blank only adds HfO₂ to HfO₂, which should shift nothing, yet its vacuum step lies 0.26 ± 0.05 V from that of the stack with no layer, for an unknown cause. So the zero of these shifts is unsure by about that much, and those from the blank were mostly more negative than the measured ones.", "threshold_shift_of_all_cells_V": {"mean": -0.002, "standard_error": 0.074, "cells": 120, "mean_from_the_stack_with_no_layer": 0.257}, "r2SCAN": {"vacuum_step_hafnia_less_silica_eV": -1.177, "slab_gap_eV": 2.836, "highest_filled_state_shares": {"Si": 0.0, "O": 0.95, "Hf": 0.04, "Sn": 0.0, "Be": 0.01}, "lowest_empty_state_shares": {"Si": 0.04, "O": 0.58, "Hf": 0.05, "Sn": 0.32, "Be": 0.0}, "threshold_shift_V": -0.915, "largest_force_left_eV_per_angstrom": 0.136, "dopants": {"Be": {"effective_coordination_number": 3.39, "oxygen_bond_angstrom": 1.604, "share_of_its_oxygens_on_Si": 0.15, "share_of_its_oxygens_on_Hf": 0.85}, "Sn": {"effective_coordination_number": 4.29, "oxygen_bond_angstrom": 1.977, "share_of_its_oxygens_on_Si": 0.47, "share_of_its_oxygens_on_Hf": 0.53}}, "Si_O_Si_bridges": 44, "oxygens_on_one_Si": 8, "O_O_bonds": 0}, "structure_from_the_learned_potentials": {"cell_angstrom": [10.5, 10.5, 29.0], "elements": "Si O Si Si Si O O O O Si O O Si O O O O O Si O O Si O O Si Si O Si O Si O O O O Si O O Si O Si O O O Si Si O Si Si Si O Si O O O Si O O O O O O O O Si O O O O O Si O O O Hf Hf Hf Hf Hf Hf O Hf O Hf O O O O O Hf Hf O O O O Hf O O O Hf O O O O O Hf O O O O Hf Hf Hf Hf O O O O O O O O Hf O Hf O O O Hf O O O O Hf O O O O Hf O Hf O O Hf O Sn Sn Be O Be Be O Sn O O Be O O O O O Sn O O O", "tags": "11110110001110111110001100100110001001000111100100111100011001000011011112122121111121212221122221111212121121221211221111211221112211222222122211111111111111111111", "positions_angstrom": [[8.864, 7.365, 12.334], [7.016, 9.905, 11.192], [3.326, 6.226, 13.854], [2.308, 7.307, 9.826], [8.864, 7.868, 6.616], [0.299, 1.876, 12.161], [10.459, 7.163, 12.56], [5.533, 2.681, 6.953], [7.373, 4.471, 6.313], [2.384, 2.802, 9.169], [3.011, 10.318, 12.77], [9.157, 3.541, 10.478], [5.002, 4.656, 12.009], [10.433, 10.126, 8.844], [4.53, 9.907, 10.375], [8.636, 1.1, 10.037], [8.755, 7.897, 10.795], [3.326, 1.76, 10.0], [7.776, 7.361, 9.615], [9.747, 3.645, 5.664], [7.304, 3.575, 8.757], [9.928, 2.061, 6.044], [4.479, 6.002, 12.733], [2.63, 8.243, 11.146], [4.35, 5.27, 9.073], [6.373, 3.944, 7.464], [3.132, 7.848, 13.876], [0.784, 9.171, 7.832], [3.167, 4.187, 8.954], [0.89, 5.922, 12.091], [0.185, 4.49, 12.15], [6.188, 0.344, 5.934], [8.029, 0.079, 7.78], [1.421, 7.861, 8.517], [0.05, 3.19, 11.236], [2.064, 2.247, 7.705], [4.922, 0.519, 8.287], [7.613, 4.921, 13.671], [10.311, 8.581, 6.695], [8.949, 4.845, 6.446], [3.718, 6.763, 9.153], [4.004, 3.418, 12.401], [7.386, 5.785, 15.027], [8.541, 4.426, 9.298], [4.671, 0.902, 9.81], [1.906, 10.106, 7.149], [2.13, 1.106, 6.572], [7.347, 0.963, 11.001], [5.07, 1.144, 6.787], [5.334, 5.141, 7.804], [5.726, 8.989, 10.959], [5.025, 8.554, 12.349], [5.968, 1.649, 10.449], [7.861, 5.778, 9.807], [7.746, 10.481, 6.174], [3.649, 1.097, 5.989], [9.071, 6.394, 5.941], [5.169, 4.892, 10.443], [4.435, 9.797, 17.554], [9.815, 1.931, 7.673], [0.899, 1.515, 5.574], [2.58, 2.188, 14.708], [9.45, 4.824, 8.003], [9.256, 0.728, 8.612], [8.181, 7.773, 8.101], [7.981, 8.925, 5.734], [1.448, 6.122, 10.561], [7.739, 1.565, 12.419], [8.751, 1.072, 5.457], [3.399, 8.767, 12.519], [6.247, 7.81, 9.977], [1.075, 3.068, 10.007], [5.506, 8.976, 19.723], [7.07, 9.181, 23.114], [5.473, 0.749, 16.777], [8.82, 6.597, 22.015], [5.317, 1.345, 22.012], [3.787, 2.681, 19.168], [5.318, 6.594, 22.016], [7.432, 8.311, 18.288], [0.36, 10.415, 19.333], [7.138, 0.917, 17.893], [10.252, 5.296, 19.424], [1.528, 6.227, 16.536], [1.816, 10.476, 23.483], [8.229, 3.788, 16.711], [0.073, 5.188, 21.536], [10.111, 6.927, 18.205], [0.069, 9.184, 23.115], [1.818, 6.595, 22.019], [0.065, 10.437, 21.531], [1.911, 9.054, 19.58], [5.488, 6.393, 19.885], [3.566, 10.432, 21.528], [0.069, 3.931, 23.117], [7.069, 2.458, 21.725], [1.816, 2.782, 23.54], [5.672, 7.824, 16.051], [8.894, 2.459, 18.135], [2.931, 4.357, 18.41], [8.633, 3.883, 19.512], [8.82, 8.032, 23.542], [1.648, 6.227, 19.738], [5.318, 10.474, 23.485], [7.383, 10.006, 19.444], [0.069, 7.714, 21.725], [10.357, 1.138, 17.742], [6.287, 4.265, 12.942], [8.816, 10.474, 23.489], [3.781, 9.907, 19.531], [8.82, 1.346, 22.014], [3.569, 9.181, 23.113], [5.545, 7.525, 18.074], [1.818, 8.035, 23.543], [6.532, 10.419, 15.067], [6.656, 5.751, 17.634], [7.07, 10.431, 21.529], [3.568, 7.707, 21.727], [4.979, 1.06, 19.841], [3.617, 5.074, 15.069], [0.579, 10.355, 14.406], [6.823, 4.949, 19.497], [0.068, 2.465, 21.722], [10.126, 10.358, 16.073], [8.96, 1.574, 15.596], [7.069, 7.708, 21.726], [8.815, 5.223, 23.486], [1.507, 7.61, 17.99], [8.86, 1.143, 19.857], [0.231, 3.709, 15.436], [5.318, 2.782, 23.539], [3.564, 5.18, 21.533], [1.582, 4.329, 16.62], [0.824, 9.395, 17.387], [7.066, 5.182, 21.531], [3.567, 2.458, 21.725], [5.316, 5.223, 23.489], [3.567, 3.93, 23.116], [8.82, 2.782, 23.542], [1.816, 1.347, 22.011], [0.233, 3.862, 18.095], [5.319, 8.033, 23.539], [7.068, 3.929, 23.114], [1.818, 5.224, 23.496], [7.452, 1.624, 14.306], [1.624, 1.074, 13.37], [8.844, 7.712, 18.871], [8.586, 6.434, 19.94], [7.43, 5.118, 16.463], [9.258, 3.324, 15.444], [3.516, 7.086, 18.272], [4.167, 3.257, 14.363], [9.272, 9.146, 19.514], [1.966, 5.679, 13.245], [3.054, 5.769, 19.082], [2.087, 1.24, 19.778], [8.849, 8.944, 15.973], [8.081, 8.365, 13.32], [4.09, 2.066, 17.318], [8.362, 3.542, 14.111], [7.214, 8.391, 15.083], [5.713, 2.322, 15.14], [5.483, 3.569, 19.486], [8.235, 5.875, 12.541]]}, "structure_after_r2SCAN": {"cell_angstrom": [10.5, 10.5, 29.0], "elements": "Si O Si Si Si O O O O Si O O Si O O O O O Si O O Si O O Si Si O Si O Si O O O O Si O O Si O Si O O O Si Si O Si Si Si O Si O O O Si O O O O O O O O Si O O O O O Si O O O Hf Hf Hf Hf Hf Hf O Hf O Hf O O O O O Hf Hf O O O O Hf O O O Hf O O O O O Hf O O O O Hf Hf Hf Hf O O O O O O O O Hf O Hf O O O Hf O O O O Hf O O O O Hf O Hf O O Hf O Sn Sn Be O Be Be O Sn O O Be O O O O O Sn O O O", "tags": "11110110001110111110001100100110001001000111100100111100011001000011011112122121111121212221122221111212121121221211221111211221112211222222122211111111111111111111", "positions_angstrom": [[9.024, 7.672, 12.296], [7.028, 10.036, 11.325], [3.347, 6.338, 13.826], [2.324, 7.322, 9.8], [8.864, 7.868, 6.616], [0.328, 2.01, 12.173], [10.597, 7.329, 12.52], [5.533, 2.681, 6.953], [7.373, 4.471, 6.313], [2.384, 2.802, 9.169], [3.062, 10.381, 12.633], [9.16, 3.571, 10.459], [5.074, 4.695, 12.101], [10.433, 10.126, 8.844], [4.589, 9.941, 10.391], [8.643, 1.117, 10.025], [8.88, 8.08, 10.716], [3.322, 1.761, 10.009], [7.85, 7.421, 9.642], [9.747, 3.645, 5.664], [7.304, 3.575, 8.757], [9.928, 2.061, 6.044], [4.619, 6.055, 12.876], [2.684, 8.253, 11.108], [4.35, 5.27, 9.073], [6.373, 3.944, 7.464], [3.116, 7.944, 13.827], [0.784, 9.171, 7.832], [3.167, 4.187, 8.954], [0.919, 6.016, 12.041], [0.141, 4.627, 12.104], [6.188, 0.344, 5.934], [8.029, 0.079, 7.78], [1.421, 7.861, 8.517], [0.056, 3.294, 11.224], [2.064, 2.247, 7.705], [4.922, 0.519, 8.287], [7.66, 5.254, 13.559], [10.311, 8.581, 6.695], [8.949, 4.845, 6.446], [3.718, 6.763, 9.153], [4.155, 3.492, 12.71], [7.288, 6.068, 14.899], [8.53, 4.459, 9.3], [4.687, 0.929, 9.809], [1.906, 10.106, 7.149], [2.13, 1.106, 6.572], [7.366, 1.075, 11.01], [5.07, 1.144, 6.787], [5.334, 5.141, 7.804], [5.794, 9.068, 11.013], [5.067, 8.602, 12.374], [5.974, 1.707, 10.422], [7.909, 5.833, 9.837], [7.746, 10.481, 6.174], [3.649, 1.097, 5.989], [9.071, 6.394, 5.941], [5.062, 4.905, 10.505], [4.403, 10.515, 17.425], [9.815, 1.931, 7.673], [0.899, 1.515, 5.574], [2.64, 2.099, 14.695], [9.45, 4.824, 8.003], [9.256, 0.728, 8.612], [8.181, 7.773, 8.101], [7.981, 8.925, 5.734], [1.431, 6.16, 10.5], [7.829, 1.797, 12.34], [8.751, 1.072, 5.457], [3.434, 8.825, 12.464], [6.344, 7.898, 10.046], [1.084, 3.119, 10.004], [5.67, 9.608, 19.568], [7.227, 9.88, 22.995], [5.65, 1.276, 16.642], [8.977, 7.296, 21.896], [5.475, 2.044, 21.893], [3.903, 3.267, 18.917], [5.475, 7.293, 21.897], [7.591, 8.898, 18.215], [0.538, 11.062, 19.213], [7.25, 1.405, 17.767], [10.393, 5.979, 19.35], [1.648, 6.903, 16.393], [1.974, 11.174, 23.364], [8.394, 4.276, 16.599], [0.23, 5.887, 21.416], [10.282, 7.57, 18.1], [0.226, 9.882, 22.995], [1.975, 7.294, 21.9], [0.223, 11.136, 21.411], [2.056, 9.689, 19.503], [5.648, 7.002, 19.776], [3.724, 11.131, 21.409], [0.226, 4.63, 22.997], [7.227, 3.157, 21.605], [1.974, 3.48, 23.421], [5.845, 8.425, 15.965], [9.196, 3.154, 18.078], [3.062, 5.003, 18.303], [8.785, 4.558, 19.451], [8.977, 8.731, 23.422], [1.812, 6.878, 19.627], [5.475, 11.172, 23.366], [7.56, 10.62, 19.34], [0.227, 8.412, 21.605], [10.543, 1.747, 17.617], [6.542, 4.428, 12.708], [8.974, 11.173, 23.37], [3.935, 10.501, 19.429], [8.977, 2.045, 21.895], [3.726, 9.88, 22.994], [5.747, 8.068, 17.982], [1.976, 8.734, 23.424], [6.667, 10.932, 14.952], [6.83, 6.283, 17.537], [7.228, 11.13, 21.41], [3.725, 8.406, 21.608], [5.076, 1.711, 19.624], [3.498, 5.287, 15.152], [0.606, 10.524, 14.292], [6.952, 5.517, 19.414], [0.226, 3.164, 21.602], [10.265, 10.875, 15.981], [9.168, 2.059, 15.419], [7.227, 8.407, 21.606], [8.973, 5.922, 23.367], [1.684, 8.252, 17.886], [9.013, 1.81, 19.735], [0.427, 4.221, 15.409], [5.476, 3.48, 23.42], [3.722, 5.879, 21.414], [1.707, 5.025, 16.567], [1.012, 10.024, 17.301], [7.224, 5.881, 21.412], [3.725, 3.157, 21.606], [5.474, 5.922, 23.369], [3.725, 4.629, 22.997], [8.978, 3.481, 23.423], [1.973, 2.046, 21.892], [0.379, 4.486, 18.085], [5.476, 8.731, 23.42], [7.226, 4.628, 22.995], [1.976, 5.923, 23.376], [7.614, 2.142, 14.196], [1.726, 1.155, 13.241], [9.019, 8.354, 18.763], [8.747, 7.118, 19.841], [7.492, 5.542, 16.34], [9.467, 3.776, 15.32], [3.692, 7.711, 18.175], [4.093, 3.382, 14.718], [9.451, 9.799, 19.381], [2.074, 5.72, 13.101], [3.217, 6.409, 19.001], [2.238, 1.932, 19.632], [8.948, 9.501, 15.982], [8.367, 8.745, 13.298], [4.213, 2.81, 16.921], [8.581, 3.975, 13.988], [7.381, 8.972, 14.979], [5.954, 2.835, 15.109], [5.565, 4.186, 19.337], [8.271, 6.266, 12.489]]}, "run_times": ["melt and quench of 2 cells with the learned potential PET-MAD, 64 runs (164 atoms): 2,167 to 7,486 s each on 4 vCPUs (AMD EPYC, Intel Xeon).", "r²SCAN relaxation, 128 runs (164 atoms): 135 to 988 s each on 16 vCPUs (AMD EPYC, Intel Xeon).", "HSE06 single point, 4 runs (164 atoms): 730 to 1,393 s each on 16 vCPUs (AMD EPYC, Intel Xeon)."]}